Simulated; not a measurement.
{"formula": "BaAgAuF6", "space_group": "C2", "property": "dielectric response", "method": {"name": "r²SCAN perturbation theory, at 0 K", "program": "dft", "known_error": "In our tests against measurements, in r²SCAN, electronic permittivities under 5, in transition metals' compounds, were typically 10% off (4 crystals), and static ones under 20 were 4% off (85, mostly measured at room temperature)."}, "notes": ["In our tests on crystals that have gaps under 1.5 eV and no Pb or Bi, the electronic permittivity was up to 40% off.", "The indices and the reflectance, at normal incidence, hold well below the gap and above the vibrations, and the polarisability is by Clausius and Mossotti's relation. A single permittivity is a mean over directions, and the single index and the reflectance follow from the mean electronic permittivity. The principal indices are listed lowest first, and the birefringence is their spread.", "Tensors have x along a and y in the plane of a and b, and a Born tensor is that of the atom at its site's listed position, with a row for each direction of the field. An element's sites are numbered in the structure's order.", "The listed frequencies are harmonic, at Γ and transverse, with each degenerate set given once. Stability away from Γ wasn't calculated.", "The static permittivity is for a cell that keeps its shape, so it leaves out any part from a piezoelectric strain.", "The values leave out spin–orbit coupling.", "The remaining notes are on the crystal's structure and ground state.", "r²SCAN puts Cu's and Ag's filled d levels too high, so such a compound's gap is typically 1 to 2 eV too narrow, and can close."], "caution": "Some of these results are doubtful; see the notes after them.", "values": {"static_permittivity": 9.17, "electronic_permittivity": 4.11, "ionic_permittivity": 5.06, "refractive_index": 2.03, "principal_refractive_indices": [1.689, 1.826, 2.48], "birefringence": 0.791, "reflectance_below_the_gap": 0.115, "electronic_polarisability_Å3_per_formula_unit": 18.9, "static_permittivity_tensor": [[14.7, 0, -0.62], [0, 6.21, 0], [-0.62, 0, 6.56]], "electronic_permittivity_tensor": [[6.14, 0, -0.16], [0, 2.85, 0], [-0.16, 0, 3.34]], "born_charges_e": [{"site": "Ag", "mean": 1.07, "tensor": [[0.96, 0, -0.92], [0, 0.69, 0], [0.03, 0, 1.55]]}, {"site": "Ba", "mean": 2.8, "tensor": [[2.76, 0, -0.27], [0, 2.37, 0], [0.15, 0, 3.27]]}, {"site": "Au", "mean": 2.06, "tensor": [[2.46, 0, -1.38], [0, 1.12, 0], [0.04, 0, 2.61]]}, {"site": "F1", "mean": -1.25, "tensor": [[-1.21, -0.33, 0.16], [-0.31, -1.0, 0.06], [0.1, 0.07, -1.56]]}, {"site": "F2", "mean": -0.86, "tensor": [[-1.3, -0.12, 1.47], [-0.06, -0.53, 0.15], [0.33, 0.14, -0.77]]}, {"site": "F3", "mean": -0.84, "tensor": [[-0.58, 0.16, -0.35], [0.14, -0.57, 0.11], [-0.55, 0.21, -1.39]]}], "infrared_active_frequencies_cm-1": [55, 58, 63, 76, 77, 80, 117, 121, 135, 138, 155, 164, 174, 190, 218, 228, 243, 263, 315, 365, 495, 558, 582, 600], "permittivity_that_each_adds": [0.57, 1.05, 0.09, 0.06, 0.22, 0.13, 0.06, 0.0, 0.34, 0.49, 0.53, 0.67, 0.1, 0.03, 0.02, 0.04, 0.04, 0.16, 0.0, 0.25, 0.0, 0.0, 0.12, 0.08], "other_optical_frequencies_cm-1": [], "highest_polar_longitudinal_frequency_cm-1": 624}, "structure": {"cell": {"a": 8.049, "b": 5.783, "c": 7.74, "beta": 120.33}, "sites": [["Ag", "2a", 0, 0, 0], ["Ba", "2b", 0, 0.7014, 0.5], ["Au", "2a", 0, 0.5026, 0], ["F", "4c", 0.134, 0.9891, 0.3207], ["F", "4c", 0.1599, 0.5063, 0.8777], ["F", "4c", 0.2217, 0.5043, 0.2668]], "relaxed_in": "r²SCAN", "starting_structure": "a calculated one from the Alexandria database"}, "ground_state": {"method": "r²SCAN", "program": "dft", "energy_above_hull_meV_per_atom": 73, "magnetic_order": "none"}, "notes_on_the_results": {"notes": ["The k-mesh may be coarse for the vibrations. It wasn't refined further, since a small error in their forces would change the static permittivity by under 4%.", "The least direct gap is only 0.85 eV in r²SCAN, whose gaps are usually too narrow, so the electronic permittivity and the figures that grow with it may be too large. In our tests r²SCAN's ε∞ was 7% above measurement in GaAs, but 29% in Cu₂O, whose band edge has d states.", "Of the 5.06 that the ions add to the mean permittivity, 1.05 comes from the vibration at 58 cm⁻¹ (kinetic energy 39% F, 25% Au, 24% Ag and 12% Ba), 0.67 from that at 164 cm⁻¹ (88% F) and 0.57 from that at 55 cm⁻¹ (56% Ba, 21% F, 12% Au and 11% Ag). The polar vibrations' mean frequency, weighted by what each adds and taken over inverse squares, is 85 cm⁻¹.", "The lowest optical vibration's kinetic energy is 56% Ba, 21% F, 12% Au and 11% Ag, and the highest one's 84% F and 16% Au.", "The stiffness against its softest strain is too small, or too uncertain, to tell whether the structure is mechanically stable.", "The remaining notes are on the crystal's structure and ground state.", "The crystal's relaxation began in space group P1 with 9 atoms in the primitive cell, and ended within 0.03 Å of the higher symmetry of space group C2."]}, "run_times": {"this_property": ["r²SCAN DFPT Γ-point phonons, permittivity and Born charges with their ground state (9 atoms, 196 k-points, further k-points of its own for the field's response): 73 s on 16 vCPUs (AMD EPYC)."]}}